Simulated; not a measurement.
{"formula": "Sc2(SeO3)3", "space_group": "P6_3/m", "property": "point defect", "of": {"defect": "Mn on Sc's site"}, "method": {"name": "r²SCAN supercell at one k-point, searched from several starting structures in PBEsol, corrected for its size, and set against HSE06's band edges", "program": "VASP 6.6.1, with our DFT code for the band edges and the permittivity, and pydefect 0.10.1 for the correction", "known_error": "Twenty-nine levels of Ti to Cu, nearly all in tetrahedral semiconductors, were 0.2 eV from measured ones on average, but both in gaps of over 3.5 eV were 0.8 too high; formation energies were 0.5 eV off for Schottky and Frenkel pairs, nearly all in halides, and a like calculation of neutral oxygen vacancies was 0.8 eV off."}, "notes": ["Charges from +4 to −4 were calculated, in a supercell of 84 atoms whose images lie 11.2 Å apart. There, at one mean-value k-point, away from Γ, VASP relaxed 53 defect structures with PBEsol, and then, with r²SCAN, the best at each charge that the defect held. A relaxation stops, often at its first step in the second functional, once it is predicted to gain under 4 meV more in the first or 8 meV in the second, and that gain is counted. One that runs out of steps may have up to 50 meV left. The size correction (after Kumagai and Oba) uses a static permittivity of 7.5 to 9.1 by axis.", "Only the nearest neighbours are listed, so longer bonds may be left out.", "The remaining notes are on the crystal's structure and ground state.", "The gap in r²SCAN is typically 20 to 30% too narrow, by our tests."], "caution": "Some of these results are doubtful; see the notes after them.", "values": {"stable_charges": null, "transition_levels": null, "formation_energy_with_fermi_level_at_valence_band_top_eV": null, "formation_energy_with_fermi_level_in_mid_gap_eV": null}, "structure": {"cell": {"a": 8.187, "c": 7.671}, "sites": [["Sc", "4f", "1/3", "2/3", 0.0449], ["Se", "6h", 0.3018, 0.0319, 0.25], ["O", "6h", 0.1275, 0.509, 0.25], ["O", "12i", 0.1678, 0.7489, 0.5783]], "relaxed_in": "r²SCAN", "starting_structure": "a measured one from the Crystallography Open Database"}, "ground_state": {"method": "r²SCAN", "program": "our DFT code", "energy_above_hull_meV_per_atom": 0, "magnetic_order": "none"}, "notes_on_the_results": {"notes": ["The band edges are HSE06's, by our DFT code, 5.7 eV apart. Aligned by the mean electrostatic potential, HSE06's valence-band top lies 0.63 eV below r²SCAN's, and its conduction-band bottom 0.58 eV above r²SCAN's, whose gap is 4.50 eV with the supercell's settings. Unless it is said below, a deep level stays put while those edges move, so its depth changes by that edge's shift.", "The defect's levels aren't settled, since at a charge of +4 a run didn't finish or didn't settle, and at a charge of −4 the whole cell rearranged. Started from the same rearrangement, the perfect supercell gains nothing that matters in PBEsol, so the rearrangement is the defect's own, and reaches too far for this cell.", "The study goes on without counting those runs of the defect, so none of the numbers below is settled. That leaves no calculated state at a charge of +4, though one there may be stable. It may lie far lower, so any formation energy below may be far too high, and any charge beyond those that were calculated is a guess. As the Fermi level rises through the gap, the defect's charge goes from +1 to 0, then −1, then −3. (+1/0) lies 2.19 eV above the valence-band top and 3.52 eV below the conduction-band bottom. (0/−1) lies 2.87 eV above the valence-band top and 2.84 eV below the conduction-band bottom. (−1/−3) lies 5.00 eV above the valence-band top and 0.71 eV below the conduction-band bottom. It takes more than one electron at once (negative U), and there the charge −2 lies 0.50 eV higher.", "At a charge of +1, with three unpaired electrons and 95% of the atoms' spin on one Mn, it has 6 O at 1.86 to 1.98 Å, where Sc had 6 O at 2.02 to 2.19 Å. At a charge of 0, with four unpaired electrons and 95% of the atoms' spin on one Mn, it has 6 O at 1.85 to 2.17 Å, where Sc had 6 O at 2.02 to 2.19 Å. At a charge of −1, with five unpaired electrons and 95% of the atoms' spin on one Mn, it has 6 O at 2.06 to 2.30 Å, where Sc had 6 O at 2.02 to 2.19 Å. At a charge of −3, with five unpaired electrons and 95% of the atoms' spin on one Mn, it has 6 O at 2.10 to 2.44 Å, where Sc had 6 O at 2.02 to 2.19 Å, and lies 0.5 Å off the site, and one O atom has moved 1.7 Å off its site.", "Formation energy, not settled: 0.48 eV with the Fermi level in mid-gap (−1.71 eV at the valence-band top and −3.79 eV at the conduction-band bottom), under the conditions of growth that favour the defect most, with chemical potentials, counted from the elements at 0 K, of −3.64 eV for Mn and −8.21 eV for Sc, in equilibrium with elemental Se, solid MnO₂ from the Materials Project and solid Mn(SeO₃)₂ from the Materials Project. Where the energy is below zero, the defect would form until it had moved the Fermi level.", "At a charge of −1 the defect can capture a hole from the valence-band top, which frees 2.87 eV. Its luminescence isn't settled, since its levels aren't, so these numbers are only for information. The atoms then move, by 3.6 amu^½ Å in mass-weighted distance, and give 1.15 eV to phonons, so the emission peaks at 1.72 eV. Of that relaxation, 0.31 eV is the correction for the cell's size, mostly for the ions' polarisation beyond it. The motion and its forces are only those within the cell. By the forces that set off that motion, the phonons' mean energy is 55 meV, and so the Huang–Rhys factor is 21. That makes the band 0.59 eV wide at half its height in the cold, and 0.67 eV at 300 K. The two states' parabolas cross 0.65 eV up, which is the classical barrier to capture without light. Any error in HSE06's gap passes into these energies.", "At a charge of +4 and −4 at least one starting structure didn't settle, or rearranged the whole cell, and is left out. Where Mn has a partly filled d or f shell, its levels are less sure, since r²SCAN misplaces such a shell.", "These further numbers aren't settled. Another state at a charge of −4 isn't counted, since the whole cell rearranged. If it is counted, then by r²SCAN's own states, at +3, +2, +1, 0, −1, −2, −3 and −4, the uncounted state at a charge of −4 misses being stable by 1.69 eV."]}, "run_times": {"this_property": ["Our DFT code, r²SCAN single point (28 atoms, 3×3×3 k-mesh): 9 s on 4 vCPUs (Intel Xeon 6975P-C).", "Our DFT code, HSE06 single point with band energies (28 atoms, 3×3×3 k-mesh, bands at 1 k-point): 2.0 min on 16 vCPUs (Intel Xeon).", "Our DFT code, r²SCAN single point with band energies (28 atoms, 4×4×4 k-mesh, bands at 4 k-points): 30 s on 4 vCPUs (Intel Xeon).", "Our DFT code, r²SCAN DFPT Γ-point phonons, permittivity and Born charges with their ground state (28 atoms, 3×3×3 k-mesh, further k-points of its own for the field's response): 78 s on 16 vCPUs (AMD EPYC).", "pydefect, finite-size charge corrections, 56 runs: 2 to 3 s each on 4 vCPUs, summing to 2.2 min.", "Its runs, timed or not, include those on the perfect crystal, and any on an element, but not those behind its hull of competing phases."]}}